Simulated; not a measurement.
{"formula": "Fr2ThI6", "space_group": "Fm-3m", "property": "spin–orbit splittings at the band edges", "method": {"name": "r²SCAN with spin–orbit coupling", "program": "dft", "known_error": "In our tests on 11 semiconductors with no atom heavier than tellurium, r²SCAN's split-off energies were typically 5% under the measured ones (in Carrier and Wei, arXiv:cond-mat/0403409), while its gaps are usually too narrow, and its spin splittings have had only one test against measurement (Sakano et al., arXiv:1205.3005)."}, "notes": ["The bands, and so the gap, were made self-consistent with spin–orbit coupling, with no atom moved.", "The crystal has an inversion, which with time reversal keeps every level twofold, so no band's spins are split.", "Coordinates of k are in the reciprocal axes of the conventional cell.", "The remaining notes are on the crystal's structure and ground state.", "Nearly all the compounds of Fr from which the hull is built are copies of like elements' compounds, so a missing competing phase is likelier than usual.", "The gap of a halide in r²SCAN+rVV10 is typically 25 to 35% too narrow, by our tests.", "With spin–orbit coupling a gap in r²SCAN+rVV10 is usually too narrow, so it needn't be nearer the real one than the gap without."], "values": {"r²SCAN_gap_without_the_coupling_eV": 3.46, "r²SCAN_gap_with_the_coupling_eV": 3.21, "valence_top_at": "Γ", "conduction_bottom_at": "near k = (0.21, 0, 0)", "valence_spin_splitting_meV": 0, "valence_spin_splitting_coefficient_α_eV_Å": 0, "conduction_spin_splitting_meV": 0, "conduction_spin_splitting_coefficient_α_eV_Å": 0}, "structure": {"cell": {"a": 11.993}, "sites": [["Fr", "8c", 0.25, 0.25, 0.25], ["Th", "4a", 0, 0, 0], ["I", "24e", 0.2552, 0, 0]], "relaxed_in": "r²SCAN+rVV10", "starting_structure": "a guess, made by putting other elements into another crystal's structure, with its cell estimated from like compounds, by learned potentials and a fit to DFT's volumes"}, "ground_state": {"method": "r²SCAN+rVV10", "program": "dft", "energy_above_hull_meV_per_atom": 0, "magnetic_order": "none"}, "notes_on_the_results": {"notes": ["Without the coupling, the valence edge at Γ is a threefold level. With it, the second pair of levels there lies under 1 meV lower than the first, and the third 155 meV lower. The closest fit to one threefold level has a split-off energy of 155 meV. That doesn't count as a value, since without the coupling another level lies only 297 meV beyond it, and may be among those pairs.", "Without the coupling, the conduction edge isn't a threefold level that lies clear of the other bands, so it gets no split-off energy."]}, "run_times": {"this_property": ["r²SCAN single point, 2 runs (9 atoms): 14 s (3×3×3 k-mesh) and 24 s (5×5×5 k-mesh) on 4 vCPUs (Intel Xeon).", "r²SCAN single point with band energies, 3 runs (9 atoms, 3×3×3 k-mesh): from 26 s (bands at 9 k-points) to 31 s (bands at 22 k-points) on 4 vCPUs (Intel Xeon), summing to 84 s.", "r²SCAN+SOC single point with band energies (9 atoms, 3×3×3 k-mesh, with a search for the band edges over many further k-points): 62 s on 16 vCPUs (AMD EPYC).", "Together these used 25 vCPU-minutes."]}}